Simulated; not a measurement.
{"formula": "TlBiS2", "space_group": "R-3m", "property": "the gap in a hybrid that is tuned to an exact condition in this crystal", "method": {"name": "an optimally tuned hybrid, starting from the crystal as relaxed in r²SCAN+rVV10", "program": "Our DFT code; Quantum ESPRESSO 7.5 and the patched development version 8.0dev_s227 for the tuning; Wannier90 4.0.3", "run_in": "an optimally tuned hybrid", "in_general": "It is a PBE-based variant of Wing et al.'s hybrid (arXiv:2012.03278). Exact exchange has a share 1/ε∞ at long range. At short range it is tuned until removing an electron from a valence Wannier function costs its level's depth. Elements beyond Ni bring spin–orbit coupling. On 16 simple solids' measured cells, ours missed measured gaps by 0.13 eV on average, 0.4 at worst, allowing for omitted zero-point motion. Quantum ESPRESSO gives the energies, Wannier90 the function, pydefect the images' term and our DFT code the bands. Our own scripts find the share and the function's level and spread, and take spin–orbit coupling and off-mesh edges from a simpler hybrid."}, "notes": ["The crystal as relaxed in r²SCAN+rVV10 was calculated, with no atom moved, in a hybrid based on PBE whose share of exact exchange changes smoothly with the distance between electrons, from one value to another, and is half-way at 1.3 Å. That distance, set by a range parameter of 0.2 per bohr, is held fixed. Quantum ESPRESSO and Wannier90 tuned the share, and our DFT code gave the bands.", "None of the solids behind this hybrid's stated error has an element beyond Ba, so its error here may be larger."], "caution": "Some of these results are doubtful; see the notes after them.", "values": {"band_gap_by_the_optimally_tuned_hybrid_in_eV": null, "excess_of_the_least_direct_gap_over_the_band_gap_by_the_optimally_tuned_hybrid_in_eV": null, "tuned_share_of_exact_exchange_at_short_range_in_%": 18.1, "spread_of_the_Wannier_function_that_it's_tuned_on_in_Å²": 3.79}, "structure": {"cell": {"a": 4.095, "c": 22.098}, "sites": [["Tl", "3a", 0, 0, 0], ["Bi", "3b", 0, 0, 0.5], ["S", "6c", 0, 0, 0.2376]], "relaxed_in": "r²SCAN+rVV10", "starting_structure": "a measured one from the Crystallography Open Database"}, "notes_on_the_results": {"notes": ["At long range the share is 7.7%, the inverse of the electronic permittivity, which by perturbation theory in r²SCAN is 13.0, the mean of the principal values 12.6, 13.2 and 13.2.", "The share at short range was tuned on a Wannier function of the topmost isolated valence bands (7 per formula unit). Of the functions nearest to S, which make up 81% of the levels near the valence top, it had the highest mean level in a first trial. Its centre is at S, and its spread is 3.79 Å².", "In exact theory, taking an electron out of the highest filled level costs just that level's depth. A solid's bands are too spread out to show whether a hybrid obeys this, so it is asked of the function. In a cell of 28 atoms, with 0.18 eV added for the hole's periodic images, taking the electron out cost 0.02 eV more than the depth at a share of 17%, and 0.09 eV less than the depth at a share of 23%. A straight line through those gives the tuned share, 18.1%. An error of a tenth in the images' term would move that by 1.0 points.", "Band gap in the tuned hybrid, without spin–orbit coupling: 0.79 eV, direct, at Γ.", "The gap with the coupling isn't given. The coupling leaves r²SCAN with a gap of only 0.11 eV, so this calculation can't rule out that it inverts the bands, which this hybrid would misjudge."]}, "run_times": {"this_calculation": ["Our DFT code, r²SCAN DFPT permittivity and Born charges with their ground state (4 atoms, 392 k-points, 392-point k-mesh for the density and further k-points of its own for the field's response): 15 s on 16 vCPUs (AMD EPYC).", "pydefect, image-charge correction: 1 s on 4 vCPUs (Intel Xeon).", "Our DFT code, PBE-based global hybrid single point (4 atoms, 196 k-points): 20 s on 16 vCPUs (Intel Xeon).", "Our DFT code, PBE-based global hybrid single point with band energies (4 atoms, 196 k-points, bands at 1 k-point): 25 s on 16 vCPUs (Intel Xeon).", "Our DFT code, range-separated hybrid single point (4 atoms, 196 k-points): 19 s on 16 vCPUs (Intel Xeon).", "Our DFT code, r²SCAN+SOC single point with band energies (4 atoms, 108 k-points, with a search for the band edges over many further k-points): 4 s on 16 vCPUs (AMD EPYC)."]}}